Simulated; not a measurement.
{"series": "A molecule parts over two of the surface's atoms (the etchant: HX; the proton's relay: none; the surface: bare β-Si₃N₄(0001); the earlier steps: 2 × HX on one N; the atoms to which its halves are drawn: Si and NH₂)", "what_changes": "the halogen X", "about": "These values are gathered from the members' own records, and the series may have further members that aren't given here. A pair of members is compared in the methods that have both. The methods disagree on it if two put it in opposite orders, each by more than any stated margin, and it's otherwise too close to tell if one is within that margin. Signs are counted likewise. A percentage is null where the mean size is within the margin. Agreement between methods doesn't show that they're right.", "quantities": [{"quantity": "the barrier from the lowest earlier minimum on the surface to the saddle, in eV", "methods_and_checks": ["Plane-wave PAW DFT on slabs in VASP 6.6.1, with no zero-point terms. A learned potential proposed the structures, r²SCAN+rVV10 converged them, and any other method is a single point on those. This sort of step hasn't been checked against measurements. Where 17 saddles from the same search were set against experiments, mostly for small molecules on silicon and metals, r²SCAN+rVV10's energy from the gas was off by 0.38 eV on average (70% of their mean size), and too low in 16. These checks, and any counts of repeated searches, are from calculations in our DFT code, another code. The quickest 26 of 28 steps that were searched afresh in both codes had the same sort of outcome, though in one a search found only a part of the path. Their r²SCAN+rVV10 barriers and other energies differed by a mean 0.018 eV (under 2%), and by at most 0.05 eV but for two reaction energies (0.13 and 0.28 eV), whose searches probably found different products. The other 2 weren't compared. RPBE has no dispersion term, so can put a state that dispersion binds, as it does a large adsorbed molecule, far too high. The methods' agreement is therefore also counted without it."], "members": [{"member": "F", "note": "No path was found."}, {"member": "Cl", "note": "Its own record lists a doubt.", "r²SCAN+rVV10": 0.55, "HSE06-D3(BJ)": 0.56, "rev-vdW-DF2": 0.53, "RPBE": 0.58}, {"member": "Br", "note": "Its own record lists a doubt. In its product one of the surface's halogens bridges two atoms.", "r²SCAN+rVV10": 0.66, "HSE06-D3(BJ)": 0.69, "rev-vdW-DF2": 0.66, "RPBE": 0.68}], "agreement": {"margin": 0.03, "all methods but RPBE": {"on_each_member's_sign": {"agree": 2, "disagree": 0}, "on_each_pair's_order": {"agree": 1, "disagree": 0}}, "all methods": {"on_each_member's_sign": {"agree": 2, "disagree": 0}, "on_each_pair's_order": {"agree": 1, "disagree": 0}}, "HSE06-D3(BJ) against r²SCAN+rVV10": {"on_each_member's_sign": {"agree": 2, "disagree": 0}, "on_each_pair's_order": {"agree": 1, "disagree": 0}, "mean_difference": 0.02, "mean_absolute_difference_as_percent_of_the_mean_size": 3.3, "mean_absolute_difference_in_changes_between_members_as_percent_of_their_mean_size": 18.2}, "rev-vdW-DF2 against r²SCAN+rVV10": {"on_each_member's_sign": {"agree": 2, "disagree": 0}, "on_each_pair's_order": {"agree": 1, "disagree": 0}, "mean_difference": -0.01, "mean_absolute_difference_as_percent_of_the_mean_size": 1.7, "mean_absolute_difference_in_changes_between_members_as_percent_of_their_mean_size": 18.2}, "RPBE against r²SCAN+rVV10": {"on_each_member's_sign": {"agree": 2, "disagree": 0}, "on_each_pair's_order": {"agree": 1, "disagree": 0}, "mean_difference": 0.025, "mean_absolute_difference_as_percent_of_the_mean_size": 4.1, "mean_absolute_difference_in_changes_between_members_as_percent_of_their_mean_size": 9.1}}}, {"quantity": "the largest rise on the whole way from the reactants to the products, any desorption included, in eV", "methods_and_checks": ["Plane-wave PAW DFT on slabs in VASP 6.6.1, with no zero-point terms. A learned potential proposed the structures, r²SCAN+rVV10 converged them, and any other method is a single point on those. This sort of step hasn't been checked against measurements. Where 17 saddles from the same search were set against experiments, mostly for small molecules on silicon and metals, r²SCAN+rVV10's energy from the gas was off by 0.38 eV on average (70% of their mean size), and too low in 16. These checks, and any counts of repeated searches, are from calculations in our DFT code, another code. The quickest 26 of 28 steps that were searched afresh in both codes had the same sort of outcome, though in one a search found only a part of the path. Their r²SCAN+rVV10 barriers and other energies differed by a mean 0.018 eV (under 2%), and by at most 0.05 eV but for two reaction energies (0.13 and 0.28 eV), whose searches probably found different products. The other 2 weren't compared. RPBE has no dispersion term, so can put a state that dispersion binds, as it does a large adsorbed molecule, far too high. The methods' agreement is therefore also counted without it."], "members": [{"member": "F", "note": "No path was found."}, {"member": "Cl", "note": "Its own record lists a doubt. In r²SCAN+rVV10 its surface after the step lies 0.29 eV above the lowest product found, so a better way to the gas may need up to that much less.", "r²SCAN+rVV10": 2.2, "HSE06-D3(BJ)": 2.29, "rev-vdW-DF2": 1.92, "RPBE": 1.1}, {"member": "Br", "note": "Its own record lists a doubt. In r²SCAN+rVV10 its surface after the step lies 0.20 eV above the lowest product found, so a better way to the gas may need up to that much less. In its product one of the surface's halogens bridges two atoms. Once what leaves is taken away, Br126 moves by 1.9 Å and bonds to Si70. No path with both motions was calculated, and one may rise higher.", "r²SCAN+rVV10": 2.08, "HSE06-D3(BJ)": 2.11, "rev-vdW-DF2": 1.79, "RPBE": 1.19}], "agreement": {"margin": 0.03, "all methods but RPBE": {"on_each_member's_sign": {"agree": 2, "disagree": 0}, "on_each_pair's_order": {"agree": 1, "disagree": 0}}, "all methods": {"on_each_member's_sign": {"agree": 2, "disagree": 0}, "on_each_pair's_order": {"agree": 0, "disagree": 1}}, "HSE06-D3(BJ) against r²SCAN+rVV10": {"on_each_member's_sign": {"agree": 2, "disagree": 0}, "on_each_pair's_order": {"agree": 1, "disagree": 0}, "mean_difference": 0.06, "mean_absolute_difference_as_percent_of_the_mean_size": 2.8, "mean_absolute_difference_in_changes_between_members_as_percent_of_their_mean_size": 50.0}, "rev-vdW-DF2 against r²SCAN+rVV10": {"on_each_member's_sign": {"agree": 2, "disagree": 0}, "on_each_pair's_order": {"agree": 1, "disagree": 0}, "mean_difference": -0.285, "mean_absolute_difference_as_percent_of_the_mean_size": 13.3, "mean_absolute_difference_in_changes_between_members_as_percent_of_their_mean_size": 8.3}, "RPBE against r²SCAN+rVV10": {"on_each_member's_sign": {"agree": 2, "disagree": 0}, "on_each_pair's_order": {"agree": 0, "disagree": 1}, "mean_difference": -0.995, "mean_absolute_difference_as_percent_of_the_mean_size": 46.5, "mean_absolute_difference_in_changes_between_members_as_percent_of_their_mean_size": 175.0}}}, {"quantity": "the saddle's energy from the gas, in eV", "methods_and_checks": ["Plane-wave PAW DFT on slabs in VASP 6.6.1, with no zero-point terms. A learned potential proposed the structures, r²SCAN+rVV10 converged them, and any other method is a single point on those. This sort of step hasn't been checked against measurements. Where 17 saddles from the same search were set against experiments, mostly for small molecules on silicon and metals, r²SCAN+rVV10's energy from the gas was off by 0.38 eV on average (70% of their mean size), and too low in 16. These checks, and any counts of repeated searches, are from calculations in our DFT code, another code. The quickest 26 of 28 steps that were searched afresh in both codes had the same sort of outcome, though in one a search found only a part of the path. Their r²SCAN+rVV10 barriers and other energies differed by a mean 0.018 eV (under 2%), and by at most 0.05 eV but for two reaction energies (0.13 and 0.28 eV), whose searches probably found different products. The other 2 weren't compared. RPBE has no dispersion term, so can put a state that dispersion binds, as it does a large adsorbed molecule, far too high. The methods' agreement is therefore also counted without it."], "members": [{"member": "F", "note": "No path was found."}, {"member": "Cl", "note": "Its own record lists a doubt.", "r²SCAN+rVV10": -0.19, "HSE06-D3(BJ)": -0.2, "rev-vdW-DF2": -0.13, "RPBE": 0.44}, {"member": "Br", "note": "Its own record lists a doubt. In its product one of the surface's halogens bridges two atoms.", "r²SCAN+rVV10": -0.2, "HSE06-D3(BJ)": -0.26, "rev-vdW-DF2": -0.17, "RPBE": 0.46}], "agreement": {"margin": 0.03, "all methods but RPBE": {"on_each_member's_sign": {"agree": 2, "disagree": 0}, "on_each_pair's_order": {"agree": 0, "disagree": 0, "too_close_to_tell": 1}}, "all methods": {"on_each_member's_sign": {"agree": 0, "disagree": 2}, "on_each_pair's_order": {"agree": 0, "disagree": 0, "too_close_to_tell": 1}}, "HSE06-D3(BJ) against r²SCAN+rVV10": {"on_each_member's_sign": {"agree": 2, "disagree": 0}, "on_each_pair's_order": {"agree": 0, "disagree": 0, "too_close_to_tell": 1}, "mean_difference": -0.035, "mean_absolute_difference_as_percent_of_the_mean_size": 17.9, "mean_absolute_difference_in_changes_between_members_as_percent_of_their_mean_size": null}, "rev-vdW-DF2 against r²SCAN+rVV10": {"on_each_member's_sign": {"agree": 2, "disagree": 0}, "on_each_pair's_order": {"agree": 0, "disagree": 0, "too_close_to_tell": 1}, "mean_difference": 0.045, "mean_absolute_difference_as_percent_of_the_mean_size": 23.1, "mean_absolute_difference_in_changes_between_members_as_percent_of_their_mean_size": null}, "RPBE against r²SCAN+rVV10": {"on_each_member's_sign": {"agree": 0, "disagree": 2}, "on_each_pair's_order": {"agree": 0, "disagree": 0, "too_close_to_tell": 1}, "mean_difference": 0.645, "mean_absolute_difference_as_percent_of_the_mean_size": 330.8, "mean_absolute_difference_in_changes_between_members_as_percent_of_their_mean_size": null}}}, {"quantity": "the adsorption energy, in eV", "methods_and_checks": ["Plane-wave PAW DFT on slabs in VASP 6.6.1, with no zero-point terms. A learned potential proposed the structures, r²SCAN+rVV10 converged them, and any other method is a single point on those. This sort of step hasn't been checked against measurements. Where 17 saddles from the same search were set against experiments, mostly for small molecules on silicon and metals, r²SCAN+rVV10's energy from the gas was off by 0.38 eV on average (70% of their mean size), and too low in 16. These checks, and any counts of repeated searches, are from calculations in our DFT code, another code. The quickest 26 of 28 steps that were searched afresh in both codes had the same sort of outcome, though in one a search found only a part of the path. Their r²SCAN+rVV10 barriers and other energies differed by a mean 0.018 eV (under 2%), and by at most 0.05 eV but for two reaction energies (0.13 and 0.28 eV), whose searches probably found different products. The other 2 weren't compared. RPBE has no dispersion term, so can put a state that dispersion binds, as it does a large adsorbed molecule, far too high. The methods' agreement is therefore also counted without it."], "members": [{"member": "F", "note": "Its own record lists a doubt.", "r²SCAN+rVV10": -0.76, "HSE06-D3(BJ)": -0.68, "rev-vdW-DF2": -0.69, "RPBE": -0.32}, {"member": "Cl", "note": "Its own record lists a doubt.", "r²SCAN+rVV10": -0.73, "HSE06-D3(BJ)": -0.76, "rev-vdW-DF2": -0.67, "RPBE": -0.13}, {"member": "Br", "note": "Its own record lists a doubt. In its product one of the surface's halogens bridges two atoms.", "r²SCAN+rVV10": -0.86, "HSE06-D3(BJ)": -0.95, "rev-vdW-DF2": -0.83, "RPBE": -0.22}], "agreement": {"margin": 0.03, "all methods but RPBE": {"on_each_member's_sign": {"agree": 3, "disagree": 0}, "on_each_pair's_order": {"agree": 2, "disagree": 0, "too_close_to_tell": 1}}, "all methods": {"on_each_member's_sign": {"agree": 3, "disagree": 0}, "on_each_pair's_order": {"agree": 1, "disagree": 2}}, "HSE06-D3(BJ) against r²SCAN+rVV10": {"on_each_member's_sign": {"agree": 3, "disagree": 0}, "on_each_pair's_order": {"agree": 2, "disagree": 0, "too_close_to_tell": 1}, "mean_difference": -0.0133, "mean_absolute_difference_as_percent_of_the_mean_size": 8.5, "mean_absolute_difference_in_changes_between_members_as_percent_of_their_mean_size": 130.8}, "rev-vdW-DF2 against r²SCAN+rVV10": {"on_each_member's_sign": {"agree": 3, "disagree": 0}, "on_each_pair's_order": {"agree": 2, "disagree": 0, "too_close_to_tell": 1}, "mean_difference": 0.0533, "mean_absolute_difference_as_percent_of_the_mean_size": 6.8, "mean_absolute_difference_in_changes_between_members_as_percent_of_their_mean_size": 30.8}, "RPBE against r²SCAN+rVV10": {"on_each_member's_sign": {"agree": 3, "disagree": 0}, "on_each_pair's_order": {"agree": 1, "disagree": 1, "too_close_to_tell": 1}, "mean_difference": 0.56, "mean_absolute_difference_as_percent_of_the_mean_size": 71.5, "mean_absolute_difference_in_changes_between_members_as_percent_of_their_mean_size": 153.8}}}, {"quantity": "the reaction energy, in eV", "methods_and_checks": ["Plane-wave PAW DFT on slabs in VASP 6.6.1, with no zero-point terms. A learned potential proposed the structures, r²SCAN+rVV10 converged them, and any other method is a single point on those. This sort of step hasn't been checked against measurements. Where 17 saddles from the same search were set against experiments, mostly for small molecules on silicon and metals, r²SCAN+rVV10's energy from the gas was off by 0.38 eV on average (70% of their mean size), and too low in 16. These checks, and any counts of repeated searches, are from calculations in our DFT code, another code. The quickest 26 of 28 steps that were searched afresh in both codes had the same sort of outcome, though in one a search found only a part of the path. Their r²SCAN+rVV10 barriers and other energies differed by a mean 0.018 eV (under 2%), and by at most 0.05 eV but for two reaction energies (0.13 and 0.28 eV), whose searches probably found different products. The other 2 weren't compared. RPBE has no dispersion term, so can put a state that dispersion binds, as it does a large adsorbed molecule, far too high. The methods' agreement is therefore also counted without it."], "members": [{"member": "F", "note": "Other bonds changed too, so its value isn't this step's."}, {"member": "Cl", "note": "Its own record lists a doubt. It's to the lowest product found, which is at another bond or site than the path. The path's own is -0.02 eV in r²SCAN+rVV10. The lowest product also has Si86–N101 formed, which its energy includes. ", "r²SCAN+rVV10": -0.31, "HSE06-D3(BJ)": -0.34, "rev-vdW-DF2": -0.34, "RPBE": -0.6}, {"member": "Br", "note": "Its own record lists a doubt. It's to the lowest product found, which is at another bond or site than the path. The path's own is -0.08 eV in r²SCAN+rVV10. The lowest product also has Si86–N101 formed, which its energy includes. ", "r²SCAN+rVV10": -0.28, "HSE06-D3(BJ)": -0.39, "rev-vdW-DF2": -0.35, "RPBE": -0.52}], "agreement": {"margin": 0.03, "all methods but RPBE": {"on_each_member's_sign": {"agree": 2, "disagree": 0}, "on_each_pair's_order": {"agree": 0, "disagree": 0, "too_close_to_tell": 1}}, "all methods": {"on_each_member's_sign": {"agree": 2, "disagree": 0}, "on_each_pair's_order": {"agree": 0, "disagree": 1}}, "HSE06-D3(BJ) against r²SCAN+rVV10": {"on_each_member's_sign": {"agree": 2, "disagree": 0}, "on_each_pair's_order": {"agree": 0, "disagree": 0, "too_close_to_tell": 1}, "mean_difference": -0.07, "mean_absolute_difference_as_percent_of_the_mean_size": 23.7, "mean_absolute_difference_in_changes_between_members_as_percent_of_their_mean_size": null}, "rev-vdW-DF2 against r²SCAN+rVV10": {"on_each_member's_sign": {"agree": 2, "disagree": 0}, "on_each_pair's_order": {"agree": 0, "disagree": 0, "too_close_to_tell": 1}, "mean_difference": -0.05, "mean_absolute_difference_as_percent_of_the_mean_size": 16.9, "mean_absolute_difference_in_changes_between_members_as_percent_of_their_mean_size": null}, "RPBE against r²SCAN+rVV10": {"on_each_member's_sign": {"agree": 2, "disagree": 0}, "on_each_pair's_order": {"agree": 0, "disagree": 0, "too_close_to_tell": 1}, "mean_difference": -0.265, "mean_absolute_difference_as_percent_of_the_mean_size": 89.8, "mean_absolute_difference_in_changes_between_members_as_percent_of_their_mean_size": null}}}]}